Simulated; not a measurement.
{"formula": "KMgBO3", "space_group": "P2_13", "property": "refractive index and optical absorption", "method": {"name": "r²SCAN by independent particles, moved to HSE06's gap, without excitons, local fields, phonons or spin–orbit coupling", "program": "dft", "known_error": "In our tests on 54 crystals with direct gaps over 1.2 eV, it missed the refractive index measured below the gap by 3% on average, while Abbe numbers were about a quarter too high, and absorption near the edge was often only half the measured."}, "notes": ["The onsets share the error of HSE06's gap. In our tests on 19 crystals other than halides to which it gave over 6 eV, HSE06 missed the measured gap, mostly an edge of absorption, by 0.65 eV on average, and was usually too narrow.", "Coordinates of k are in the reciprocal axes of the conventional cell.", "The remaining notes are on the crystal's structure and ground state.", "The gap in r²SCAN is typically 20 to 30% too narrow, by our tests."], "structure": {"cell": {"a": 6.813}, "sites": [["K", "4a", 0.1152, 0.1152, 0.1152], ["Mg", "4a", 0.3939, 0.3939, 0.3939], ["B", "4a", 0.8444, 0.8444, 0.8444], ["O", "12b", 0.0047, 0.3345, 0.7891]], "relaxed_in": "r²SCAN", "starting_structure": "a measured one from the Crystallography Open Database"}, "values": {"refractive_index_at_long_wavelengths": 1.54, "electronic_permittivity": 2.39, "refractive_index_at_589_nm": 1.56, "abbe_number": 72, "onset_of_direct_absorption_at_1_per_μm_eV": 6.94, "onset_above_band_gap_eV": 0.71, "onset_of_direct_absorption_at_10_per_μm_eV": 7.65, "direct_absorption_at_589_nm_per_μm": 0, "efficiency_of_an_ideal_solar_cell_0.5_μm_thick_by_direct_absorption_percent": 0.0}, "ground_state": {"method": "r²SCAN", "program": "dft", "energy_above_hull_meV_per_atom": 1, "magnetic_order": "none"}, "notes_on_the_results": {"notes": ["Every transition is moved up by 1.10 eV, which makes the least direct gap 6.38 eV, as in HSE06. The band gap in HSE06 is 6.23 eV, and without phonons nothing is absorbed between the two.", "The transition across r²SCAN's least direct gap, at a point near k = (0.03, 0.03, 0.03), is forbidden or nearly so: its Kane energy 2|p|²/m is under 0.01 eV. The first transition at that point whose mean Kane energy is 1 eV or more lies 0.84 eV higher.", "Direct absorption that is under 1 per μm, but can still matter in a thick piece, begins at the least direct gap of 6.38 eV.", "Up to 13 eV, the mean ε₂, smoothed, has peaks of 1.2 at 8.7 eV, 2.6 at 10.3 eV, 3.2 at 11.3 eV and 2.6 at 12.8 eV."]}, "run_times": {"this_property": ["HSE06 single point with band energies (24 atoms, 3×3×3 k-mesh, bands at 6 k-points): 41 s on 16 vCPUs (AMD EPYC).", "r²SCAN single point with independent-particle optics, 2 runs (24 atoms, 54 k-points): 21 s (1 k-point for the optics, 45 empty bands) and 3.6 min (70 empty bands) on 4 vCPUs (AMD EPYC).", "Together these used 27 vCPU-minutes."]}}